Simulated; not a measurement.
{"formula": "In14BiSb", "space_group": "Amm2", "property": "electric field gradients and quadrupole couplings", "method": {"name": "r²SCAN", "program": "dft", "known_error": "In our tests on 74 crystals, 83 quadrupole couplings of various elements lay typically 10% from the measured ones, and within 25% four times in five, though small ones can be far off."}, "notes": ["The gradients are for atoms at rest. Vzz is the tensor's principal value of largest size. A coupling is the size of eQVzz/h, for the isotope's tabulated quadrupole moment Q (Stone, IAEA, INDC(NDS)-0833, 2021, and for Bi arXiv:2503.19488). A site's number counts its element's sites in the structure's order. The gradients are calculated with harder PAW data than usual, which can change the gradients at elements other than Bi by about a tenth.", "Spin–orbit coupling is left out, which can move the gradients at and beside In, Bi and Sb. In our tests it moved some heavy elements' by next to nothing, and Bi's in Bi₂Se₃ by over half."], "caution": "Some of these results are doubtful; see the notes after them.", "structure": {"cell": {"a": 7.675, "b": 6.436, "c": 17.886}, "sites": [["In", "2a", 0, 0, 0.0047], ["In", "2a", 0, 0, 0.5], ["In", "4c", 0.2495, 0, 0.6311], ["In", "4c", 0.2595, 0, 0.1359], ["In", "4d", 0, 0.2495, 0.2427], ["In", "4e", 0.5, 0.2496, 0.0176], ["In", "8f", 0.2369, 0.2502, 0.3854], ["Bi", "2b", 0.5, 0, 0.7696], ["Sb", "2b", 0.5, 0, 0.2726]], "relaxed_in": "r²SCAN", "starting_structure": "a calculated one from the Alexandria database"}, "values": {"sites": {"In1": {"Vzz_1e21_V_per_m2": 5.52, "asymmetry": 0.83, "isotope": "115In", "quadrupole_coupling_size_MHz": 103, "highest_NQR_line_MHz": 16.2}, "In2": {"Vzz_1e21_V_per_m2": -6.18, "asymmetry": 0.78, "isotope": "115In", "quadrupole_coupling_size_MHz": 115, "highest_NQR_line_MHz": 18.3}, "In3": {"Vzz_1e21_V_per_m2": 5.16, "asymmetry": 0.79, "isotope": "115In", "quadrupole_coupling_size_MHz": 96.3, "highest_NQR_line_MHz": 15.2}, "In4": {"Vzz_1e21_V_per_m2": 4.76, "asymmetry": 0.86, "isotope": "115In", "quadrupole_coupling_size_MHz": 88.8, "highest_NQR_line_MHz": 13.9}, "In5": {"Vzz_1e21_V_per_m2": -6.25, "asymmetry": 0.92, "isotope": "115In", "quadrupole_coupling_size_MHz": 117, "highest_NQR_line_MHz": 18.0}, "In6": {"Vzz_1e21_V_per_m2": -7.06, "asymmetry": 0.37, "isotope": "115In", "quadrupole_coupling_size_MHz": 132, "highest_NQR_line_MHz": 21.7}, "In7": {"Vzz_1e21_V_per_m2": 4.32, "asymmetry": 0.85, "isotope": "115In", "quadrupole_coupling_size_MHz": 80.7, "highest_NQR_line_MHz": 12.6}, "Bi": {"Vzz_1e21_V_per_m2": 38.2, "asymmetry": 0.53, "Vzz_axis": "along b (towards a neighbouring Sb)", "isotope": "209Bi", "quadrupole_coupling_size_MHz": 390, "highest_NQR_line_MHz": 63.5}, "Sb": {"Vzz_1e21_V_per_m2": 11.9, "asymmetry": 0.45, "isotope": "121Sb", "quadrupole_coupling_size_MHz": 156, "highest_NQR_line_MHz": 45.0}}}, "ground_state": {"method": "r²SCAN", "program": "dft", "energy_above_hull_meV_per_atom": 53, "magnetic_order": "none"}, "notes_on_the_results": {"notes": ["By Löwdin's projections, Bi's p orbital along the axis of Vzz holds 0.91 electrons, and the two across it 1.05 each on average. These counts move charge from anions to cations, so they compare only between sites with like neighbours, and to about 0.03 electron. In our tests an imbalance of under 0.2 electron followed the gradient poorly.", "At In1, In2, In3, In4, In5, In6, In7 and Sb, a coarser mesh of k-points may change the gradient by up to a quarter, or by 0.04 × 10²¹ V/m² where it is small.", "Where the asymmetry is near 1, Vzz's sign and axis say little.", "The remaining notes are on the crystal's structure and ground state.", "The crystal's relaxation moved far from the starting structure."]}, "run_times": {"this_property": ["r²SCAN single point with electric field gradients, 2 runs (16 atoms, 800 eV cutoff): 1.9 min (200 k-points) and 2.8 min (420 k-points) on 16 vCPUs (Intel Xeon).", "r²SCAN single point (16 atoms, 240 k-points): 54 s on 16 vCPUs (Intel Xeon).", "Together these used 89 vCPU-minutes."]}}